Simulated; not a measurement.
{"formula": "BaMgIn11", "space_group": "C2/m", "property": "surface energy and work function", "of": {"face": "(0 1 0)", "terminations": ["2 In, with 2 In at 0.97 Å and 2 In at 2.00 Å beneath it as cut", "BaMgIn, with 2 In at 1.56 Å beneath it as cut"]}, "method": {"name": "r²SCAN on a slab", "program": "dft", "known_error": "In our r²SCAN tests, work functions were 0.2 eV too low on average and up to 0.7 (37 faces of 16 crystals), and five elements' mean surface energies within 21% of measurement; compounds' are untested."}, "notes": ["The surface stress is rough: in our test on one face of a metal, it went from 0.8 to 1.9 N/m with the mesh and the thickness.", "The slab's two sides differ, so its energy and stress are their means, and any pair of numbers is in the order of the terminations.", "The slab is bare and stoichiometric. A learned potential (PET-OMat) chose its cut and starting positions, from which r²SCAN relaxed it, with its middle held. A reconstruction may have been missed, and no other thickness was tried."], "caution": "Some of these results are doubtful; see the notes after them.", "values": {"mean_surface_energy_J_per_m2": 0.48, "work_function_eV": [4.05, 3.01], "mean_tensile_surface_stress_averaged_over_directions_N_per_m": 1.0, "outer_atoms_move_out_from_slab_middle_A": [{"In": -0.15}, {"Mg": -0.05, "In": 0.18, "Ba": -0.33}]}, "structure": {"cell": {"a": 6.058, "b": 14.241, "c": 8.768, "beta": 108.4}, "sites": [["Ba", "2a", 0, 0, 0], ["Mg", "2d", 0, 0.5, 0.5], ["In", "2c", 0, 0, 0.5], ["In", "4e", 0.25, 0.25, 0], ["In", "8j", 0.1147, 0.3904, 0.2275], ["In", "8j", 0.1964, 0.1777, 0.3605]], "relaxed_in": "r²SCAN", "starting_structure": "a calculated one from the Alexandria database", "slab": {"atoms": 26, "thickness_A": 14.2, "surface_cell": {"a": 6.06, "b": 8.77, "gamma": 108.4}}}, "ground_state": {"method": "r²SCAN", "program": "dft", "energy_above_hull_meV_per_atom": 53, "magnetic_order": "none"}, "notes_on_the_results": {"notes": ["The cut breaks 15.9 Ba–In (3.85 to 3.95 Å), 11.9 In–In (3.12 to 3.20 Å) and 7.9 Mg–In (3.11 to 3.14 Å) bonds per nm², for the two new faces together.", "Another cut of this face, which the learned potential puts about as low or lower, wasn't calculated to the end or failed a check."]}, "run_times": {"this_property": ["The learned potential PET-OMat, first guess at the structure, which DFT may not use (13 atoms): 9 s on 4 vCPUs (AMD EPYC).", "The learned potential PET-OMat, screening and relaxations of candidate slabs, 3 runs (at most 112 atoms): from 56 s (1 face) to 5.8 min (13 faces) on 16 vCPUs (AMD EPYC), summing to 7.8 min.", "r²SCAN relaxation in a fixed cell, 6 runs (cell with vacuum): from 62 s (26 atoms, 36 k-points, 6 steps) to 11 min (78 atoms, 12 k-points, 8 steps) on 16 vCPUs, summing to 24 min.", "r²SCAN single point, 12 runs: from 37 s (13 atoms, 648 k-points) to 6.0 min (78 atoms, 25 k-points, cell with vacuum) on 16 vCPUs, summing to 28 min.", "Together these used 16 vCPU-hours.", "These runs were for 6 cuts of its faces together."]}}